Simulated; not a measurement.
{"formula": "BaZn3Sn4O12", "space_group": "Im-3", "property": "point defect", "of": {"defect": "Cr on Sn's site"}, "method": {"name": "r²SCAN supercell at one k-point, searched from several starting structures in PBEsol, relaxed in VASP, given its energies by single points in our DFT code, corrected for its size, and set against HSE06's band edges", "program": "VASP 6.6.1 for the supercells' structures, with our DFT code for their energies, our DFT code for the band edges and the permittivity, and pydefect 0.10.1 for the correction", "known_error": "Twenty-nine levels of Ti to Cu, nearly all in tetrahedral semiconductors, were 0.2 eV from measured ones on average, but both in gaps of over 3.5 eV were 0.8 too high; formation energies were 0.5 eV off for Schottky and Frenkel pairs, nearly all in halides, and a like calculation of neutral oxygen vacancies was 0.8 eV off. All those tests but the oxygen vacancies' had VASP's energies for the supercells, and not our DFT code's. The cells weren't relaxed again in our DFT code, which would usually change the energies only slightly. A capture's relaxation and emission peak are more sensitive to that."}, "notes": ["The remaining notes are on the crystal's structure and ground state.", "The gap of an oxide of Zn, Cd, In or tetravalent Sn in r²SCAN is often half the real one."], "caution": "Some of these results are doubtful; see the notes after them.", "values": {"host_band_gap_eV": 2.95, "stable_charges": [2, 1, 0, -1], "transition_levels": [{"charges": "+2/+1", "above_valence_band_eV": 1.18, "below_conduction_band_eV": 1.77}, {"charges": "+1/0", "above_valence_band_eV": 1.42, "below_conduction_band_eV": 1.53}, {"charges": "0/-1", "above_valence_band_eV": 2.03, "below_conduction_band_eV": 0.92}], "formation_energy_with_fermi_level_at_valence_band_top_eV": {"+2": -1.3, "+1": -0.12, "0": 1.3, "-1": 3.33}, "formation_energy_with_fermi_level_in_mid_gap_eV": 1.3, "growth_for_these_energies": {"favours_the_defect": "most", "chemical_potentials_from_elements_at_0_K_eV": {"Cr": -3.88, "Sn": -2.33}, "in_equilibrium_with": ["the phases into which the crystal would decompose, in its place", "solid SnO₂ from the Materials Project", "solid ZnO from the Materials Project", "solid BaSnO₃ from the Materials Project", "solid BaCrO₄ from the Materials Project", "solid ZnCr₂O₄ from the Materials Project"]}, "unpaired_electrons": {"+2": 0, "+1": 1, "0": 2, "-1": 3}, "capture_of_a_carrier": {"charge_before": 1, "captures": "electron", "zero_phonon_line_eV": 1.53, "relaxation_energy_eV": 0.68, "mean_phonon_energy_meV": 71, "huang_rhys_factor": 9.5, "classical_barrier_to_nonradiative_capture_eV": 0.27, "emission_peak_if_radiative_eV": 0.85, "emission_width_at_300_K_eV": 0.55}}, "structure": {"cell": {"a": 7.794}, "sites": [["Ba", "2a", 0, 0, 0], ["Zn", "6b", 0, 0.5, 0.5], ["Sn", "8c", 0.25, 0.25, 0.25], ["O", "24g", 0, 0.1814, 0.3104]], "relaxed_in": "r²SCAN", "starting_structure": "a calculated one from the Alexandria database"}, "ground_state": {"method": "r²SCAN", "program": "our DFT code", "energy_above_hull_meV_per_atom": 79, "magnetic_order": "none"}, "notes_on_the_results": {"notes": ["Charges from +2 to −2 were calculated, in a supercell of 80 atoms whose images lie 11.0 Å apart. There, at one mean-value k-point, away from Γ, VASP relaxed 25 defect structures with PBEsol, and then, with r²SCAN, the best at each charge that the defect held. A relaxation stops, often at its first step in the second functional, once it is predicted to gain under 4 meV more in the first or 8 meV in the second, and that gain is counted. One that runs out of steps may have up to 50 meV left. The size correction (after Kumagai and Oba) uses a static permittivity of 22.", "Aligned by the mean electrostatic potential, HSE06's valence-band top lies 0.91 eV below r²SCAN's, and its conduction-band bottom 0.16 eV above r²SCAN's, whose gap is 1.89 eV with the supercell's settings. These values leave out spin–orbit coupling, which hardly changes the ground state's gap. Unless it is said below, a deep level stays put while those edges move, so its depth changes by that edge's shift.", "The formation energies and levels are from single points in our DFT code with r²SCAN, at the same k-point, on the structures that VASP relaxed: the perfect cell's and the defect's at charges of +2, +1, 0, −1 and −2. The elements' energies are our DFT code's too, as the chemical potentials are. The structures, the spins, the orbitals that decide which states count and the relaxation that follows a capture are VASP's. So are r²SCAN's own gap and band edges above.", "At a charge of +2, it has 6 O at 1.87 Å, where Sn had 6 O at 2.07 Å. At a charge of +1, with one unpaired electron and 79% of the atoms' spin on one Cr, it has 6 O at 1.87 to 1.95 Å, where Sn had 6 O at 2.07 Å. At a charge of 0, with two unpaired electrons and 92% of the atoms' spin on one Cr, it has 6 O at 1.96 Å, where Sn had 6 O at 2.07 Å. At a charge of −1, with three unpaired electrons and 98% of the atoms' spin on one Cr, it has 6 O at 2.03 Å, where Sn had 6 O at 2.07 Å.", "These energies put the crystal 79 meV per atom above its competing phases of other formulas, so it is taken as level with them, which narrows the chemical potentials' range or fixes them.", "At a charge of +1 the defect can capture an electron from the conduction-band bottom, which frees 1.53 eV. The atoms then move, by 1.3 amu^½ Å in mass-weighted distance, and give 0.68 eV to phonons, so the emission peaks at 0.85 eV. Of that relaxation, 0.34 eV is the correction for the cell's size, mostly for the ions' polarisation beyond it. The motion and its forces are only those within the cell. By the forces that set off that motion, the phonons' mean energy is 71 meV, and so the Huang–Rhys factor is 9.5. That makes the band 0.52 eV wide at half its height in the cold, and 0.55 eV at 300 K. The two states' parabolas cross 0.27 eV up, which is the classical barrier to capture without light. Any error in HSE06's gap passes into these energies. Stiff modes rule the phonons' mean energy, so the Huang–Rhys factor is a lower bound. This isn't the light of a transition within Cr's own d or f shells, which wasn't calculated. In our tests in GaN, this method's emission peaks were 0.15 to 0.9 eV too low.", "At a charge of −2 at least one starting structure didn't settle, or rearranged the whole cell, and is left out. Where Cr has a partly filled d or f shell, its levels are less sure, since r²SCAN misplaces such a shell.", "These numbers aren't settled, and are only for information. With the Fermi level at the valence-band top, the formation energy came out at 10.27 eV at a charge of −2.", "O₂ is taken as no richer than at 1000 K and 1 bar, and all else is at 0 K. With the Fermi level less than 0.65 eV above the valence-band top its energy is below zero, so it would form until it had pushed the Fermi level back. No growth is in equilibrium with so unstable a crystal. Its own atoms' chemical potentials are on average 0.08 eV higher than those that are used, and one element's may be many times that, which would shift the formation energies, but not the levels.", "Only the nearest neighbours are listed, so longer bonds may be left out. HSE06 often makes so wide a gap too narrow, by a few tenths of an eV or, in the widest, by over 2 eV, so levels may lie further from one edge or both than is given, and one just inside the true gap may be missed. The edges' error also passes into the formation energies of charged states, and of those with a shallow or localised carrier."]}, "run_times": {"this_property": ["Our DFT code, r²SCAN single point (20 atoms, 32 k-points): 7 s on 4 vCPUs (Intel Xeon).", "Our DFT code, HSE06 single point with band energies (20 atoms, 32 k-points, bands at 1 k-point): 53 s on 16 vCPUs (Intel Xeon).", "Our DFT code, r²SCAN single point with band energies (20 atoms, 5×5×5 k-mesh, bands at 4 k-points): 11 s on 4 vCPUs (Intel Xeon).", "Our DFT code, r²SCAN DFPT Γ-point phonons, permittivity and Born charges with their ground state (20 atoms, 4×4×4 k-mesh, further k-points of its own for the field's response): 71 s on 16 vCPUs (Intel Xeon).", "Our DFT code, r²SCAN DFPT Γ-point phonons with their ground state (20 atoms, 256 k-points): 1.7 min on 16 vCPUs (Intel Xeon).", "pydefect, finite-size charge corrections, 22 runs: 1 to 3 s each on 4 vCPUs (AMD EPYC), summing to 36 s.", "Our DFT code, r²SCAN single point, 6 runs (80 atoms, 1 k-point): from 45 s (charged cell) to 1.8 min (spin-polarised) on 4 vCPUs (Intel Xeon), summing to 6.7 min.", "Its runs, timed or not, include those on the perfect crystal, and any on an element, but not those behind its hull of competing phases."]}}